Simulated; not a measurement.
{"formula": "HfSe3", "space_group": "P2_1/m", "property": "phonon-limited carrier mobility", "of": {"carriers": "holes"}, "method": {"name": "Iterated Boltzmann equation with all phonons and electron–phonon matrix elements in PBEsol at the structure given, dipoles and quadrupoles included, on bands that our own script fitted to HSE06's, with spin–orbit coupling in the bands but not in the permittivities", "program": "ABINIT 10.8.3, and our DFT code for HSE06's bands", "known_error": "It leaves out defects, dopants and two-phonon scattering, and in our tests on ten mobilities it gave 0.7 to 3.2 times the measured value, and typically 1.7 times. None of those ten was across layers, where GaSe's electrons got 5 to 6.5 times their measured mobility."}, "notes": ["The conductivity mass is the harmonic mean over three axes.", "Values without an axis are means over directions.", "The acoustic phonons' share is that of the resistivity's mean over directions, on the coarser mesh of wavevectors.", "The remaining notes are on the crystal's structure and ground state.", "With spin–orbit coupling a gap in r²SCAN+rVV10 is usually too narrow, so it needn't be nearer the real one than the gap without."], "caution": "Some of these results are doubtful; see the notes after them.", "structure": {"cell": {"a": 5.404, "b": 3.726, "c": 9.463, "beta": 97.66}, "sites": [["Hf", "2e", 0.2139, 0.25, 0.3435], ["Se", "2e", 0.047, 0.25, 0.8259], ["Se", "2e", 0.6118, 0.25, 0.8307], ["Se", "2e", 0.7372, 0.25, 0.4469]], "relaxed_in": "r²SCAN+rVV10", "starting_structure": "a calculated one from the Materials Project"}, "values": {"drift_mobility_300K_cm2_per_V_s": 65, "principal_drift_mobility_300K_cm2_per_V_s": [16, 51, 130], "weighted_mobility_300K_cm2_per_V_s": 56, "diffusion_coefficient_300K_cm2_per_s": 1.7, "momentum_relaxation_time_300K_fs": 22, "acoustic_branches_share_of_resistance_to_nearest_5_percent": 5, "conductivity_mass_300K_in_electron_masses": 0.61, "principal_conductivity_mass_300K_in_electron_masses": [0.27, 1.1, 4.5], "density_of_states_mass_of_all_valleys_300K_in_electron_masses": 0.9, "effective_density_of_states_300K_1e19_per_cm3": 2.2, "modelled_seebeck_coefficient_at_1e18_per_cm3_300K_microvolt_per_K": 440, "modelled_highest_power_factor_300K_microwatt_per_cm_K2": 7.4, "electronic_permittivity": 9.4, "static_permittivity": 13.2, "highest_phonon_energy_meV": 38}, "ground_state": {"method": "r²SCAN+rVV10", "program": "our DFT code", "energy_above_hull_meV_per_atom": 0, "magnetic_order": "none"}, "notes_on_the_results": {"notes": ["The holes lie in one valley at Γ.", "The permittivities are PBEsol's, with its gap widened by 0.73 eV, as much as HSE06 widens it between PBEsol's edges. 1/ε∞ − 1/ε₀, together with the polar phonons' energy, sets how strongly those of long wavelength scatter. At shorter wavelengths the scattering keeps more of PBEsol's own screening.", "The Seebeck coefficient and the power factor are from a model with these carriers alone, in which the conductivity is a power of the energy, fitted to the Boltzmann equation's solution. The power factor is the highest within the doping that the model covers, at about 3 × 10¹⁹ per cm³. The model leaves out scattering by dopants, screening by their carriers, and phonon drag. In our tests on 19 samples of seven crystals, within the doping that it covers, it gave 0.3 to 1.4 times the measured Seebeck coefficients, and typically 0.8 times. It gave 1.2 to 6 times four measured power factors. With a third as many wavevectors the power factor is 12% higher.", "With PBEsol's own bands (conductivity mass 0.56 mₑ) and electronic permittivity (11.3), the mobility would be about the same. With a third as many wavevectors for the carriers, the mobility is 3% higher. That is for the mean. The coarser mesh gives principal values of 17, 49 and 130.", "The phonon that bends the layers is hard to interpolate, and its speed wasn't corrected, so the scattering by it may be wrong.", "The remaining notes are on the crystal's structure and ground state.", "At its size, the gap in r²SCAN+rVV10 is typically 20 to 40% too narrow, by our tests, and can be under half the real one."]}, "run_times": {"this_property": ["ABINIT, PBEsol search for band valleys with its ground state (8 atoms, bands with spin–orbit coupling): 9.8 min on 32 vCPUs (Intel Xeon).", "ABINIT, PBEsol DFPT electron–phonon coupling with its ground state and iterative Boltzmann mobilities (8 atoms, 30-point q-mesh, k-meshes up to 20×68×10 near the band edge, bands with spin–orbit coupling): 87 min on 60 vCPUs (AMD EPYC)."]}}